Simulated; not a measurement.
{"capacitor": "A film of wurtzite Al₀.₆₇Sc₀.₃₃N (0001), 8 cation planes thick, at the polar bulk's lattice, between B-ended ZrB₂(0001) electrodes", "model": "It's a periodic stack at 0 K, which starts as one domain with abrupt, coherent interfaces, though the search may move their outermost anions. One slab of the electrode joins the film's top to the next image's bottom, which shorts the capacitor. The cell's area is 27.6 Å², each plane has 3 of the film's cations, and the electrodes are strained onto it. The alloy is one ordered arrangement, with the same composition in every layer, and its rarer cations in zigzag chains of neighbours across the film, so its gap can differ from a random alloy's. Unless a change is named, the film starts stoichiometric, in whole bilayers. Polarisation is counted from the flat, layered form's, so it points to the metal-polar face.", "method": "Plane-wave PAW DFT in VASP 6.6.1 at 520 eV, with 6 irreducible k-points, Gaussian smearing of 0.15 eV and no spin. For each face the learned potential PET-MAD proposed structures, from a basin-hopping search of the registry and the outermost atoms' places, at one orientation of the electrode. Where it found several low ones, they were ranked by three DFT steps each, in a film of 6 cation planes whose middle was held as in the bulk. The whole stack's atoms and its third cell vector were then relaxed in r²SCAN+rVV10, with PET-MAD proposing the steps. Every other method is a single point on that structure. A barrier is the distance from the Fermi level to the film's band edge, extrapolated to its outermost cations along the straight line of the electrostatic potential at its middle's atoms, whose slope is the field. In a polar (001) fluorite that line is fitted with a tail from each face, which falls to 31% a plane, so its field is the one that the middle would have without the faces' distortions. r²SCAN+rVV10's edges are those of a crystal that repeats the film's middle, on a Γ-centred mesh and without spin–orbit coupling. Each other method's edges are those, moved by its difference from r²SCAN+rVV10 in the bulk. r²SCAN+rVV10, PBEsol, LDA and RPBE, whose gaps are too small, are each self-consistent in the whole stack, as is TASK, whose gap is wider. The values with HSE06's edges keep r²SCAN+rVV10's potential and Fermi level in the stack. The polarisation is the Berry phase of the crystal that repeats the middle, and the displacement field adds the electrons' response to the film's field, by PBEsol's optical permittivity. A layer's offset is null where it lacks a fifth or more of the bulk's anions. A contact is a pair within 1.2 times the sum of its covalent radii, and isn't a bond where anions lie between two metals.", "known_errors": "These ideal interfaces miss our marks against measured ones, which are rough, oxidised and full of defects. Our 52 barriers with HSE06's edges are a mean of 0.6 eV (28%) off, counting three that we couldn't calculate as wholly wrong, and their changes between electrodes 0.47 eV (94%), with 71% of signs right. In GaN the Fermi level always came out too near the valence band, by up to 1.2 eV. In our own tests, HSE06 in the whole stack differed from its edges alone by a mean of 0.15 eV, and by up to 0.7 (25%). An electrode twice as thick moved two stacks' barriers by up to 0.07 eV (3%), and Quantum ESPRESSO matched VASP's PBEsol barriers to a mean of 0.01 eV (under 1%). The barriers' changes on switching also miss our mark. Eight are a mean of 0.7 eV (130%) from measured ones, which is worse than guessing no change. SrRuO₃'s screening length on BaTiO₃ is 2.1 and 3.4 times two measured ones. An electrode twice as thick moved two stacks' changes by 0.05 eV (14 and 10%). Faces of nearly the same energy can have very different barriers, and the search can miss a lower one. Between HfO₂, Hf₀.₅Zr₀.₅O₂ and ZrO₂ on one electrode, beyond the usual shift between those films, 30% of the barriers differed by over 0.25 eV (14% of their mean), and the worst by 2.5 eV, which can reverse the change on switching. So such a difference may come from the face that was found, and not from the film or electrode.", "the_film's_bulk": {"lattice": "stress-free", "atoms_in_its_cell": 12, "that_cell's_r²SCAN+rVV10_edges_A": [5.636, 5.657, 4.96], "angles_deg": [90.0, 90.0, 119.9], "gaps_eV": {"r²SCAN+rVV10": 3.28, "PBEsol": 2.8, "LDA": 2.75, "RPBE": 2.94, "TASK": 3.93, "HSE06": 4.2}, "the_polar_phase's_r²SCAN+rVV10_polarisation_across_the_film_uC_per_cm2": 106.3, "its_PBEsol_optical_permittivity": 5.7}, "the_electrodes": {"crystal": "AlB₂-type ZrB₂", "face": "B-ended ZrB₂(0001)", "r²SCAN+rVV10_bulk_a_b_c_A": [3.165, 3.165, 3.546], "principal_strains_to_fit_the_film_percent": [3.3, 2.8], "atomic_planes": 7, "atoms_in_its_first_plane": {"B": 6}}, "on_switching": {"about": "The downward state is the upward one inverted. Each polarity has its own lowest interfaces, so these include any change in their bonding or registry, which a real electrode may not follow. The effective screening length is ε₀ times the barrier's change over the displacement field's, and is negative where that bonding outweighs the imperfect screening.", "either_electrode": {"electron_barrier_with_the_polarisation_pointing_away_less_towards_it_eV": {"the_methods_agree_in_sign": "yes", "PBEsol_on_a_finer_k-mesh": -0.94}}}, "polarised_upwards": {"outcome": "It stays polar, with 107% of the bulk's polarisation across its middle.", "between_the_outermost_cation_planes_A": 17.54, "barriers_at_the_bottom_and_top_eV": {"HSE06's edges on r²SCAN+rVV10's line-up": {"for_electrons": [1.55, 2.66], "for_holes": [2.87, 1.77]}, "r²SCAN+rVV10": {"for_electrons": [1.21, 2.32], "for_holes": [2.3, 1.19]}, "PBEsol": {"for_electrons": [0.99, 2.02], "for_holes": [2.03, 1.01]}, "LDA": {"for_electrons": [0.96, 1.96], "for_holes": [2.01, 1.02]}, "RPBE": {"for_electrons": [1.1, 2.14], "for_holes": [2.07, 1.03]}, "TASK": {"for_electrons": [1.57, 2.77], "for_holes": [2.58, 1.38]}, "PBEsol_on_a_finer_k-mesh": {"for_electrons": [1.01, 1.94], "for_holes": [2.02, 1.08]}}, "r²SCAN+rVV10_in_the_middle": {"upward_polarisation_of_its_structure_at_no_field_uC_per_cm2": 113.5, "upward_displacement_field_uC_per_cm2": 116.6, "strain_across_the_film_percent": 0.8}, "r²SCAN+rVV10_cation_planes_from_the_bottom": {"height_A": [0.0, 2.54, 5.05, 7.55, 10.05, 12.56, 15.04, 17.54], "cations'_offset_above_their_layer's_anions_A": [0.46, 0.55, 0.55, 0.54, 0.54, 0.54, 0.53, 0.55], "that_offset_in_the_bulk_A": [0.5, 0.5, 0.5, 0.5, 0.5, 0.5, 0.5, 0.5], "states_at_the_Fermi_level_per_eV_and_cation": [0.0099, 0.00039, 3.8e-05, 1.4e-05, 6.9e-05, 0.00043, 0.0021, 0.014], "cations'_mean_Bader_charge_e": [2.22, 2.23, 2.23, 2.23, 2.23, 2.23, 2.23, 2.19]}, "r²SCAN+rVV10_interfaces": {"bottom": {"outermost_cations_to_the_electrode's_first_plane_A": 2.24, "that_plane's_buckling_A": 0.48, "outermost_non-metals'_heights_beyond_those_cations_A": {"N": [0.39, 0.49, 0.49]}, "contacts_from_the_film_to_the_electrode": [{"pair": "N–B", "per_nm2": 10.9, "shortest_and_mean_A": [1.56, 1.58]}, {"pair": "Sc–B", "per_nm2": 21.7, "shortest_and_mean_A": [2.61, 2.75]}, {"pair": "Sc–Zr", "per_nm2": 3.6, "shortest_and_mean_A": [3.56, 3.56]}], "Bader_charge_of_the_electrode's_nearer_half_e_per_nm2": 5.01, "outermost_non-metals'_mean_Bader_charges_e": {"N": -2.18}, "search": "PET-MAD relaxed 192 structures, and DFT tried 4. In J/m² over the chosen one they had 0.08, 0.00, 0.10, 0.30 in r²SCAN+rVV10, roughly, and -0.14, 0.00, 0.05, 0.08 on PET-MAD."}, "top": {"outermost_cations_to_the_electrode's_first_plane_A": 2.32, "that_plane's_buckling_A": 0.06, "outermost_non-metals'_heights_beyond_those_cations_A": {"N": [-0.56, -0.56, -0.54]}, "contacts_from_the_film_to_the_electrode": [{"pair": "Al–B", "per_nm2": 7.2, "shortest_and_mean_A": [2.28, 2.28]}, {"pair": "Sc–B", "per_nm2": 10.9, "shortest_and_mean_A": [2.45, 2.83]}], "Bader_charge_of_the_electrode's_nearer_half_e_per_nm2": -5.18, "outermost_non-metals'_mean_Bader_charges_e": {"N": -2.21}, "search": "PET-MAD relaxed 192 structures, and DFT tried 3. In J/m² over the chosen one they had 0.00, 0.36, 0.31 in r²SCAN+rVV10, roughly, and 0.00, 0.16, 0.32 on PET-MAD."}}, "r²SCAN+rVV10_structure": {"formula": "N24Sc8Al16B24Zr9", "cell_A": [[5.636, 0.0, 0.0], [-2.818, 4.905, 0.0], [2.787, 1.625, 32.456]]}}, "run_times": ["r²SCAN+rVV10 relaxation of the film's bulk crystal in VASP (12 atoms): 1,844 s on 32 vCPUs (AMD EPYC).", "r²SCAN+rVV10, PBEsol, LDA, RPBE, TASK band edges of the film's bulk crystal in VASP (12 atoms): 82 s on 32 vCPUs (Intel Xeon).", "HSE06 band edges of the film's bulk crystal in VASP (12 atoms): 927 s on 32 vCPUs (AMD EPYC).", "r²SCAN+rVV10 Berry phases and PBEsol optical permittivity of the film's bulk crystal in VASP (12 atoms): 672 s on 32 vCPUs (AMD EPYC).", "r²SCAN+rVV10 relaxation of an electrode's bulk crystal in VASP (3 atoms): 338 s on 16 vCPUs (AMD EPYC).", "search for an interface's structure with the learned potential PET-MAD, 2 runs (57 atoms): 249 to 308 s each on 32 vCPUs (AMD EPYC).", "first relaxation of a capacitor with the learned potential PET-MAD, 7 runs (69 to 81 atoms): 13 to 17 s each on 8 vCPUs (AMD EPYC).", "r²SCAN+rVV10 relaxation of a capacitor in VASP, with steps from PET-MAD, 7 runs (69 to 81 atoms): 563 to 1,405 s each on 32 vCPUs (AMD EPYC, Intel Xeon).", "r²SCAN+rVV10 single point of a capacitor in VASP, with Bader charges by critic2 (81 atoms): 411 s on 32 vCPUs (Intel Xeon).", "PBEsol, LDA, RPBE single points of a capacitor in VASP (81 atoms): 386 s on 32 vCPUs (AMD EPYC).", "PBEsol single point of a capacitor in VASP (81 atoms): 353 s on 32 vCPUs (AMD EPYC).", "r²SCAN+rVV10 single point of a capacitor with spin in VASP (81 atoms): 914 s on 32 vCPUs (AMD EPYC).", "TASK single point of a capacitor in VASP (81 atoms): 477 s on 32 vCPUs (Intel Xeon).", "r²SCAN+rVV10 band edges and Berry phase of a crystal that repeats the film's middle in VASP (12 atoms): 93 s on 32 vCPUs (Intel Xeon)."]}